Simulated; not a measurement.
{"formula": "Se", "space_group": "C222_1", "property": "Bader charges", "method": {"name": "r²SCAN+rVV10, with Bader's analysis of the density", "program": "our DFT code", "known_error": "In our tests on over 100 crystals, our DFT code's and VASP's mean charges of an element differed by 0.01 e in the median, and by about 0.3 e at most, in perchlorates, where our DFT code's match a calculation with all the electrons."}, "notes": ["A Bader charge is not an oxidation state: in a salt it's usually smaller, and in an alloy it also counts how the atoms share the space.", "Our own script averages the atoms' charges, and gives any maximum of the density on a bond between two like atoms of a non-metal or metalloid to those atoms.", "The remaining notes are on the crystal's structure and ground state.", "The crystal's relaxation began in space group C2 with 4 atoms in the primitive cell, and ended within 0.03 Å of the higher symmetry of space group C222_1.", "The gap in r²SCAN+rVV10 is typically 20 to 30% too narrow, by our tests."], "caution": "The crystal's structure or ground state is in some doubt; see the notes after the results.", "structure": {"cell": {"a": 5.477, "b": 8.5, "c": 5.02}, "sites": [["Se", "8c", 0.1932, 0.1049, 0.1689]], "relaxed_in": "r²SCAN+rVV10", "starting_structure": "a calculated one from the Alexandria database"}, "values": {"mean_charges_e": {"Se": 0.0}, "mean_basin_volumes_Å3": {"Se": 29.2}}, "ground_state": {"method": "r²SCAN+rVV10", "program": "our DFT code", "energy_above_hull_meV_per_atom": 39, "magnetic_order": "none"}, "notes_on_the_results": {"notes": ["The remaining notes are on the crystal's structure and ground state.", "Another structure of this formula, a measured one (COD 9008579) in space group P3_221, lies 39 meV per atom below the crystal."]}, "run_times": {"this_property": ["Our DFT code, r²SCAN+rVV10 single point with Bader charges (4 atoms, 360 k-points): 16 s on 4 vCPUs (AMD EPYC)."]}}